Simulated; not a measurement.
{"formula": "Ag2CuSbTe4", "space_group": "I-42m", "property": "electric field gradients and quadrupole couplings", "method": {"name": "r²SCAN+rVV10", "program": "dft", "known_error": "In our tests on 74 crystals, 83 quadrupole couplings of various elements lay typically 10% from the measured ones, and within 25% four times in five, though small ones can be far off."}, "notes": ["The gradients are for atoms at rest. Vzz is the tensor's principal value of largest size. A coupling is the size of eQVzz/h, for the isotope's tabulated quadrupole moment Q (Stone, IAEA, INDC(NDS)-0833, 2021).", "Spin–orbit coupling is left out, which can move the gradients at and beside Sb and Te. In our tests it moved some heavy elements' by next to nothing, and Bi's in Bi₂Se₃ by over half."], "caution": "Some of these results are doubtful; see the notes after them.", "structure": {"cell": {"a": 6.198, "c": 12.793}, "sites": [["Ag", "4d", 0, 0.5, 0.25], ["Cu", "2a", 0, 0, 0], ["Sb", "2b", 0, 0, 0.5], ["Te", "8i", 0.2304, 0.2304, 0.1226]], "relaxed_in": "r²SCAN+rVV10", "starting_structure": "a calculated one from the Alexandria database"}, "values": {"sites": {"Ag": {"Vzz_1e21_V_per_m2": -2.74, "asymmetry": 0.0}, "Cu": {"Vzz_1e21_V_per_m2": 2.1, "asymmetry": 0.0, "Vzz_axis": "along c", "isotope": "63Cu", "quadrupole_coupling_size_MHz": 11.2, "highest_NQR_line_MHz": 5.58}, "Sb": {"Vzz_1e21_V_per_m2": -0.24, "asymmetry": 0.0, "isotope": "121Sb", "quadrupole_coupling_size_MHz": 3.19, "highest_NQR_line_MHz": 0.958}, "Te": {"Vzz_1e21_V_per_m2": 55.9, "asymmetry": 0.17}}}, "ground_state": {"method": "r²SCAN+rVV10", "program": "dft", "energy_above_hull_meV_per_atom": 78, "magnetic_order": "none"}, "notes_on_the_results": {"notes": ["By Löwdin's projections, Cu's d orbitals hold 9.77 electrons, and dxy + dx²−y² − (dxz + dyz)/2 − dz² is +0.05, with z along the axis of Vzz. These counts move charge from anions to cations, so they compare only between sites with like neighbours, and to about 0.03 electron. A positive imbalance makes Vzz more positive, but uneven p orbitals, which aren't counted, often outweigh it.", "At Ag, Sb and Te, a coarser mesh of k-points may change the gradient by up to a quarter, or by 0.04 × 10²¹ V/m² where it is small."]}, "run_times": {"this_property": ["r²SCAN+rVV10 single point with electric field gradients, 2 runs (8 atoms): 16 s (1,600 k-points) and 17 s (864 k-points) on 16 vCPUs (AMD EPYC).", "r²SCAN+rVV10 single point (8 atoms, 392 k-points): 51 s on 4 vCPUs (AMD EPYC).", "Together these used 12 vCPU-minutes."]}}